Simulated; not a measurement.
{"formula": "CsRb2PdCl5", "space_group": "P4/mbm", "property": "refractive index and optical absorption", "method": {"name": "r²SCAN+rVV10 by independent particles, moved to HSE06's gap, without excitons, local fields, phonons or spin–orbit coupling", "program": "dft", "known_error": "In our tests on 54 crystals with direct gaps over 1.2 eV, it missed the refractive index measured below the gap by 3% on average, while Abbe numbers were about a quarter too high, and absorption near the edge was often only half the measured."}, "notes": ["If this gap lies between the filled and the empty d levels of Pd, excitations within that shell can absorb light far below it.", "The onsets share the error of HSE06's gap. We have no test on such crystals, and in our tests on nine compounds of Pd, Pt or Ir without moments, none an oxide, fluoride or chloride, HSE06 missed the measured gap by 0.3 eV on average, either way.", "The remaining notes are on the crystal's structure and ground state.", "In our tests on compounds of Rh, Ir, Pd, Pt or Au with oxygen or a halogen, the gap in r²SCAN+rVV10 was typically 30 to 50% narrower than HSE06's, which may itself be too wide."], "structure": {"cell": {"a": 8.603, "c": 7.458}, "sites": [["Cs", "2a", 0, 0, 0], ["Rb", "4h", 0.1646, 0.6646, 0.5], ["Pd", "2d", 0, 0.5, 0], ["Cl", "2b", 0, 0, 0.5], ["Cl", "8k", 0.3645, 0.8645, 0.2162]], "relaxed_in": "r²SCAN+rVV10", "starting_structure": "a guess, made by putting other elements into another crystal's structure, and relaxing or resizing it with learned potentials"}, "values": {"refractive_index_at_long_wavelengths": 1.72, "electronic_permittivity": 2.97, "refractive_index_at_589_nm": 1.76, "refractive_index_at_589_nm_by_polarisation": {"across c": 1.73, "along c": 1.82}, "birefringence_at_long_wavelengths": 0.071, "birefringence_at_589_nm": 0.083, "abbe_number": 25, "onset_of_direct_absorption_at_1_per_μm_eV": 3.44, "onset_above_band_gap_eV": 0.08, "onset_of_direct_absorption_at_10_per_μm_eV": 3.94, "direct_absorption_at_589_nm_per_μm": 0, "efficiency_of_an_ideal_solar_cell_0.5_μm_thick_by_direct_absorption_percent": 1.1}, "ground_state": {"method": "r²SCAN+rVV10", "program": "dft", "energy_above_hull_meV_per_atom": 0, "magnetic_order": "none"}, "notes_on_the_results": {"notes": ["Every transition is moved up by 1.28 eV, which makes the least direct gap 3.42 eV, as in HSE06. The band gap in HSE06 is 3.36 eV, and without phonons nothing is absorbed between the two.", "The transition across r²SCAN+rVV10's least direct gap, at Z, is forbidden or nearly so: its Kane energy 2|p|²/m is under 0.01 eV. The first transition at that point whose mean Kane energy is 1 eV or more lies 1.50 eV higher.", "The polarisations' onsets lie close together: their spread, from where one reaches 1 per μm to where all do, is 0.01 eV.", "Up to 10 eV, the mean ε₂, smoothed by 0.1 eV, has 5 peaks, of which the lowest in energy and the most prominent are 0.72 at 4.0 eV, 2.7 at 5.0 eV, 6.4 at 6.2 eV and 1.8 at 7.5 eV."]}, "run_times": {"this_property": ["HSE06 single point with band energies (18 atoms, 3×3×3 k-mesh, bands at 6 k-points): 73 s on 16 vCPUs (Intel Xeon).", "r²SCAN+rVV10 single point with independent-particle optics (18 atoms, 36 k-points, 187 bands, k·p interpolation between the k-points): 87 s on 4 vCPUs (Intel Xeon).", "r²SCAN+rVV10 single point with independent-particle optics (18 atoms, 36 k-points, 1 k-point for the optics, 45 empty bands): 51 s on 4 vCPUs (Intel Xeon).", "Together these used 29 vCPU-minutes."]}}